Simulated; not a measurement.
{"formula": "Zr3RhGa3Ge2", "space_group": "P-62m", "property": "magnetic ground state among collinear orders", "method": {"name": "r²SCAN", "program": "dft", "known_error": "On metals with no moment on V to Ni or in an f shell in our tests, it told rightly whether a magnet has a net moment or is an antiferromagnet in 4 of 7, gave moments to 7 of 18 that have no magnetic order, and made weak magnets' moments several times too large. Its competing phases and elements may have used any of our builds. Put on one zero, their energies agreed within 0.13 meV per atom in nine of ten, but about one magnetic run in fifty ended in another state."}, "notes": ["The moments are spins alone, and a site's is that within a sphere whose radius is about 0.4 of its atom's shortest bond.", "The polarisation is averaged over about 0.1 eV."], "caution": "Some of these results are doubtful; see the notes after them.", "values": {"magnetic_order": "ferromagnetic", "kind_of_order_is_decided_in_this_method": false, "net_moment_μB_per_formula_unit": 0.45, "magnetisation_T": 0.034, "site_moments_μB": {"Zr": 0.09}, "spin_polarisation_at_fermi_level_percent": 4, "list_of_orders": [{"order": "parallel spins", "energy_meV_per_magnetic_atom": 0}, {"order": "no moments", "energy_meV_per_magnetic_atom": 3.0}]}, "structure": {"cell": {"a": 6.708, "c": 3.978}, "sites": [["Zr", "3f", 0.4203, 0, 0], ["Rh", "1a", 0, 0, 0], ["Ga", "3g", 0.7613, 0, 0.5], ["Ge", "2d", "1/3", "2/3", 0.5]], "relaxed_in": "r²SCAN", "starting_structure": "a calculated one from the Alexandria database"}, "ground_state": {"method": "r²SCAN", "program": "dft", "energy_above_hull_meV_per_atom": 101}, "notes_on_the_results": {"notes": ["By their coarse meshes of k-points, the list's energies can be several meV off.", "The magnetic order is undecided, since the lowest states are too close to rank with confidence. One of them has no moments, and the values are for another. DFT often gives a metal weak moments that the real one lacks, so this one's may not be real.", "This is the lowest state found from seven collinear starts. The list's distances and energies, per Zr, are from rougher runs with fewer k-points, on the structure relaxed from parallel spins. With the two compared states relaxed and with the full k-points, the best other state lies 1.2 meV per Zr higher."]}}